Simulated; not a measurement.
{"formula": "YAg5S4", "space_group": "Immm", "property": "band gap under pressure", "method": {"name": "r²SCAN, from cells of slightly less and more volume with the shape and atoms relaxed, at 0 K", "program": "dft", "known_error": "In our tests of r²SCAN on nine mostly stiff crystals without moments, the gap's dE/d ln V was on average 1.0 eV from the measured one and its dE/dP 7 meV per GPa, though a soft crystal's error per GPa can be many times that."}, "notes": ["The remaining notes are on the crystal's structure and ground state.", "r²SCAN puts Cu's and Ag's filled d levels too high, so such a compound's gap is typically 0.6 to 1.1 eV too narrow, and can close."], "caution": "Some of these results are doubtful; see the notes after them.", "structure": {"cell": {"a": 4.021, "b": 7.359, "c": 14.221}, "sites": [["Ag", "2a", 0, 0, 0], ["Ag", "8l", 0, 0.2612, 0.3214], ["Y", "2d", 0.5, 0, 0.5], ["S", "4h", 0, 0.2583, 0.5], ["S", "4j", 0.5, 0, 0.3062]], "relaxed_in": "r²SCAN", "starting_structure": "a calculated one from the Alexandria database"}, "values": {"gap_slope_with_pressure_meV_per_GPa": -1.5, "gap_slope_with_log_volume_eV": 0.1, "least_direct_gap_slope_with_log_volume_eV": -2.52, "hydrostatic_bulk_modulus_GPa": 67.0}, "ground_state": {"method": "r²SCAN", "program": "dft", "energy_above_hull_meV_per_atom": 63, "band_gap_eV": 0.57, "magnetic_order": "none"}, "notes_on_the_results": {"notes": ["With 2% less and more volume (steps of 0.02 in ln V), and the shape and atoms relaxed, the pressure changes by +1.40 and −1.28 GPa, which is a bulk modulus of 67.0 GPa. Each 1% of volume changes a by 0.43%, b by 0.39% and c by 0.19%.", "The r²SCAN gap changes by −5 meV when squeezed and by −1 meV when stretched, so dE/d ln V is 0.10 eV and dE/dP is −1.5 meV per GPa. The two sides differ, so that slope is rough.", "The least direct gap changes by +54 meV when squeezed and by −46 meV when stretched, so its dE/d ln V is −2.52 eV and its dE/dP is 37.6 meV per GPa.", "In this method a strain lowers the structure's energy, so it is mechanically unstable, and these results are for it with its symmetry kept.", "A slope of under 1 eV in the volume is within the method's error, so even its sign is unsure."]}, "run_times": {"this_property": ["r²SCAN relaxation in a fixed cell, 6 runs (10 atoms, 192 k-points): from 11 s (4 steps) to 21 s (5 steps) on 16 vCPUs (Intel Xeon), summing to 80 s.", "r²SCAN single point with band energies, 3 runs (10 atoms, bands at 35 k-points): from 22 s (135 k-points) to 23 s (120 k-points) on 4 vCPUs (Intel Xeon), summing to 67 s.", "Together these used 26 vCPU-minutes."]}}